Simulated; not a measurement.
{"formula": "Na2HgF4", "space_group": "I4_1/amd", "property": "refractive index and optical absorption", "method": {"name": "r²SCAN by independent particles, moved to HSE06's gap, without excitons, local fields, phonons or spin–orbit coupling", "program": "dft", "known_error": "In our tests on 54 crystals with direct gaps over 1.2 eV, it missed the refractive index measured below the gap by 3% on average, while Abbe numbers were about a quarter too high, and absorption near the edge was often only half the measured."}, "notes": ["If p, d or f levels of Hg form a band edge, spin–orbit coupling mixes them, which can brighten a weak or forbidden transition, though not one that parity forbids, and can shrink the spread between polarisations.", "The onsets rest on HSE06's gap, which is too narrow in such halides, and leave out excitons, which lower a real edge and so take back part of that error. In our tests on five, that gap lay from 1.5 eV under the measured edge of absorption to 0.3 above it.", "The remaining notes are on the crystal's structure and ground state.", "The gap of a halide in r²SCAN is typically 25 to 35% too narrow, by our tests."], "caution": "Some of these results are doubtful; see the notes after them.", "structure": {"origin_choice": 2, "cell": {"a": 7.134, "c": 7.378}, "sites": [["Na", "8c", 0, 0, 0], ["Hg", "4b", 0, 0.25, 0.375], ["F", "16h", 0, 0.0562, 0.6988]], "relaxed_in": "r²SCAN", "starting_structure": "a calculated one from the Alexandria database"}, "values": {"refractive_index_at_long_wavelengths": 1.54, "electronic_permittivity": 2.36, "refractive_index_at_589_nm": 1.55, "refractive_index_at_589_nm_by_polarisation": {"across c": 1.57, "along c": 1.52}, "birefringence_at_long_wavelengths": 0.041, "birefringence_at_589_nm": 0.046, "abbe_number": 43, "onset_of_direct_absorption_at_1_per_μm_eV": 4.68, "onset_above_band_gap_eV": 0.57, "onset_of_direct_absorption_at_10_per_μm_eV": 5.71, "direct_absorption_at_589_nm_per_μm": 0, "efficiency_of_an_ideal_solar_cell_0.5_μm_thick_by_direct_absorption_percent": 0.0}, "ground_state": {"method": "r²SCAN", "program": "dft", "energy_above_hull_meV_per_atom": 7, "magnetic_order": "none"}, "notes_on_the_results": {"notes": ["Every transition is moved up by 1.38 eV, which makes the least direct gap 4.53 eV, as in HSE06. The band gap in HSE06 is 4.11 eV, and without phonons nothing is absorbed between the two.", "The transition across r²SCAN's least direct gap, at Γ, is forbidden or nearly so: its Kane energy 2|p|²/m is under 0.01 eV. The first transition at that point whose mean Kane energy is 1 eV or more lies 1.09 eV higher.", "Some polarisation reaches 1 per μm at 4.67 eV, and at 5.46 eV all of them do, a spread of 0.78 eV. By axis, it is first reached at 4.67 eV across c and 5.46 eV along c.", "Up to 12 eV, the mean ε₂, smoothed by 0.1 eV, has peaks of 1.7 at 7.1 eV, 1.3 at 9.0 eV and 1.2 at 11.1 eV.", "Spin–orbit coupling, which is left out, narrows the least direct gap by 0.13 eV, and may move the onsets by as much."]}, "run_times": {"this_property": ["HSE06 single point with band energies (14 atoms, 75 k-points, bands at 3 k-points): 13 s on 16 vCPUs (AMD EPYC).", "r²SCAN single point with independent-particle optics (14 atoms, 5×5×5 k-mesh, 108 bands, k·p interpolation between the k-points): 23 s on 4 vCPUs (AMD EPYC).", "r²SCAN single point with independent-particle optics (14 atoms, 5×5×5 k-mesh, 1 k-point for the optics, 23 empty bands): 6 s on 4 vCPUs (AMD EPYC).", "Together these used 5.4 vCPU-minutes."]}}